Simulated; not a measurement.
{"defect": "a vacancy of O", "place": "6.6 Å from the electrode's outer plane at interface 2, in the monoclinic HfO₂", "stack": "monoclinic HfO₂(010) between Mo(110) electrodes", "series": ["A vacancy of O (4-fold in the interior), in a stack of monoclinic HfO₂(010) between Mo(110) electrodes, by its depth"], "model": "The clean cell has 243 atoms and an area of 107 Å², with sides of 10.6 and 10.2 Å. It repeats the electrode and the oxide with no vacuum, so it's a shorted capacitor with two interfaces, whose outer planes of metal are 21.0 Å apart. The electrode is 5 atomic planes of bcc Mo(110). It's strained by +2.5% and −1.0% in the plane, to fit the oxide, which has r²SCAN's lattice. The oxide has its exact formula, with no further oxygen for the electrode. From interface 1 to 2, its planes of 8 cations have 8, 16, 16, 16, 16, 16, 16 and 8 O atoms before, between and after them. The learned potential PET-MAD annealed its faces from 2200 K, with springs that kept the electrode whole and the layers from mixing. r²SCAN took the lowest of 3 such stacks, tried 14 local disturbances on it (none of the last round lowered it by over 0.06 eV), and relaxed its atoms and period. It is one model, and a real interface has many structures.", "method": "Plane-wave PAW DFT, with waves that fade out about a cutoff of 510 eV and end at 561, a shifted 2×2×1 k-mesh and 0.2 eV of Gaussian smearing, extrapolated to none. The meta-GGA r²SCAN and the screened hybrid HSE06 each relaxed all the atoms, and the meta-GGA LAK is a single point on r²SCAN's structures. Each functional's last run had a search for lower electronic states, and a free spin unless a note says otherwise. A hybrid gives the oxide the widest gap of these, and is the least suited to the metal. The learned potential PET-MAD relaxed 11 starts at this site. r²SCAN relaxed 2 of the resulting forms and the unrelaxed site, and then the lowest with its ions moved as for a higher and a lower charge. HSE06 began from r²SCAN's lowest, from any near rival of another charge, from the unrelaxed site, and with those moves if a level lay near the Fermi level. Before r²SCAN's lowest form was chosen, another learned potential relaxed 64 distortions of the best so far, which gave no new form to try. The lattice is the clean stack's. Every formation energy includes r²SCAN's step to a 4×4×1 mesh, which is −0.00 eV. The oxide's band edges are its bulk's in the same functional, lined up by the potential at its inner atoms. The cell is neutral, so any charge on the defect comes from the electrodes, whose Fermi level sets it. Every value is for this cell's 9.4 × 10¹³ defects per cm², with no correction to a lone defect. Inside the oxide that density favours smaller charges, lowers a positive defect's levels and raises a negative one's. No value has vibrations or temperature.", "known_errors": "Against 10 measured barriers for electrons, in stacks with stoichiometric interfaces, HSE06 was 1.34 eV off on average (42% of their size), mostly too low. That failed our check, as it did no better between like cases than predicting no change. Against 8 measured barriers for electrons, in stacks with oxidised interfaces, HSE06 was 0.80 eV off on average (25% of their size), mostly too low. That failed our check, as it did no better between like cases than predicting no change. A defect's shift of the barrier had the measured sign in 9 of 9 cases in HSE06, as a median over sites, though 7 of those medians were under 0.1 eV. No formation energy or size of a shift was checked. Where this model's barriers differ from a real gate's, a defect inside the oxide can take another charge there, and its energy differs by about its charge times that. In r²SCAN, doubling the cell's area (at one k-point) lowered the formation energies of charged defects inside the oxide by 0.07 to 0.21 eV in HfO₂ (four cases, averaging 3.5% of their mean size) and by 0.4 to 0.5 eV in SiO₂ (three, 23%). It moved two in amorphous Al₂O₃ by −0.1 and +0.7 eV, the second of which had rebuilt the small cell's glass, and two at an interface by up to 0.06 eV. A harder search, from other random starts, agreed within 0.02 eV in 22 of 23 sampled cases, and lowered one O vacancy in a glass by 1.4 eV (23%). Both used only PET-MAD. Further starts from another learned potential lowered 5 of 50 cases by over 0.1 eV, by a median of 0.4 eV (19%) and up to 4.8, and the method says whether this case had those. No search annealed, so a lower form can still be missed, above all in a glass.", "notes": ["It's only metastable here: a relaxation in which the vacancy hopped or its surroundings rebonded gave a lower formation energy, of about 4.93 eV in r²SCAN."], "conventions": "A formation energy exchanges atoms with O₂ molecules. Edges and peaks count from the Fermi level, and the near atoms' places from the defect, with z rising through the oxide from interface 1 to 2. The barrier runs from the Fermi level to the oxide's conduction edge, and HSE06's is for its own relaxed stack. The bands' shift fades towards a far electrode because the two are shorted. A peak is one in the density of Kohn–Sham states on the oxide's atoms near the defect, between −5 and +2.8 eV, and isn't a charge transition level. An orbital of both spins that lay wholly on those atoms would count as two states. The defect's charge state counts from the clean site, and is inferred from the count of electrons, the spin and the electrode's gain of Bader electrons, where those agree. Other charge states are given if they were found within 0.7 eV in r²SCAN, or 0.35 in HSE06. The electrode's gain is a tenth to four fifths of the charge, since the oxide's polarisation offsets part of it, and its outer layer can take part. The energy of moving this site's O atom elsewhere is the vacancy's formation energy plus that of the O in its new place, in a separate cell with r²SCAN's structure, so the two don't interact. A negative scavenging energy means that the electrode's interior would take it. An O that is added at the interface often takes another's site and pushes that one along it or into the oxide, so its energy depends on this model's structure.", "the_site_in_the_clean_stack_in_r²SCAN": [{"atom": "O199", "bonds_angstrom": ["Hf 2.15", "Hf 2.16", "Hf 2.22", "Hf 2.27"], "bader_charge": -1.39}], "formation_energy_eV": {"HSE06": 6.43, "LAK": 6.65, "r²SCAN": 6.72}, "inferred_charge_state": {"HSE06": "0", "LAK": "0", "r²SCAN": "0"}, "scavenging_energies_eV": {"between the electrode's inner atoms": {"HSE06": 5.95, "LAK": 6.04, "r²SCAN": 5.95}}, "moving_its_O_to_the_nearer_interface_eV": {"HSE06": 1.71, "LAK": 1.72, "r²SCAN": 1.8}, "electron_barrier_of_the_clean_interface_eV": {"HSE06": 1.49, "LAK": 1.28, "r²SCAN": 1.14}, "agreement_of_the_functionals": {"formation_energy": "the same sign in all, with a spread of 0.29 eV, or 4% of its mean size"}, "relaxed_structure": {"HSE06": {"bonds_angstrom": {"Hf185": {"O201": 2.03, "O177": 2.08, "O189": 2.13, "O173": 2.14, "O169": 2.25, "O195": 2.26}, "Hf211": {"O203": 2.05, "O227": 2.07, "O217": 2.1, "O214": 2.18, "O195": 2.18, "O221": 2.22}, "Hf183": {"O167": 2.05, "O191": 2.05, "O194": 2.13, "O179": 2.13, "O169": 2.15, "O172": 2.24}, "Hf205": {"O189": 2.01, "O213": 2.03, "O217": 2.07, "O194": 2.14, "O200": 2.22, "O220": 2.3}}, "distances_across_the_vacancy_angstrom": {"Hf185–Hf205": {"now": 3.35, "clean": 3.39}, "Hf183–Hf205": {"now": 3.43, "clean": 3.44}, "Hf185–Hf183": {"now": 3.44, "clean": 3.44}, "Hf185–Hf211": {"now": 3.42, "clean": 3.45}, "Hf211–Hf205": {"now": 3.53, "clean": 3.54}, "Hf211–Hf183": {"now": 4.05, "clean": 4.05}}, "largest_move_of_a_host_atom_angstrom": {"within 5 Å": 0.13, "beyond": 0.04}, "near_atoms_angstrom": {"Hf185": [-1.18, 1.4, -1.08], "Hf211": [-1.28, -0.81, 1.52], "Hf183": [1.39, -0.84, -1.52], "Hf205": [1.4, 1.42, 1.06], "O217": [0.1, 0.51, 2.39], "O189": [0.59, 2.43, -0.48], "O195": [-2.61, 0.02, 0.0], "O194": [2.62, 0.03, -0.01], "O169": [0.18, 0.53, -2.63], "O179": [-0.36, -1.88, -2.14], "O203": [-1.2, -2.59, 0.49], "O191": [1.43, -2.6, -0.45], "O201": [-2.06, 2.41, 0.44], "O173": [-2.47, 0.53, -2.54], "O215": [2.24, -1.85, 2.12], "O227": [-0.47, -1.81, 3.14], "O221": [-2.58, 0.51, 2.74], "O172": [2.83, 0.54, -2.54], "O220": [2.7, 0.51, 2.73], "O177": [-1.16, 3.16, -2.18], "O213": [1.51, 3.22, 2.01], "O200": [3.31, 2.41, 0.5], "O214": [-3.06, -1.88, 2.2], "O167": [2.29, -1.87, -3.04]}}, "r²SCAN": {"bonds_angstrom": {"Hf185": {"O201": 2.03, "O177": 2.08, "O173": 2.13, "O189": 2.14, "O169": 2.24, "O195": 2.26}, "Hf211": {"O203": 2.05, "O227": 2.07, "O217": 2.11, "O195": 2.17, "O214": 2.18, "O221": 2.22}, "Hf183": {"O167": 2.04, "O191": 2.05, "O194": 2.12, "O179": 2.14, "O169": 2.15, "O172": 2.24}, "Hf205": {"O189": 2.01, "O213": 2.03, "O217": 2.08, "O194": 2.15, "O200": 2.23, "O220": 2.28}}, "distances_across_the_vacancy_angstrom": {"Hf185–Hf205": {"now": 3.35, "clean": 3.38}, "Hf185–Hf211": {"now": 3.41, "clean": 3.43}, "Hf183–Hf205": {"now": 3.43, "clean": 3.44}, "Hf185–Hf183": {"now": 3.44, "clean": 3.44}, "Hf211–Hf205": {"now": 3.53, "clean": 3.54}, "Hf211–Hf183": {"now": 4.05, "clean": 4.05}}, "largest_move_of_a_host_atom_angstrom": {"within 5 Å": 0.11, "beyond": 0.04}}}, "electrons": {"HSE06": {"oxide_edges_nearest_the_defect_in_the_clean_stack_eV": {"valence": -4.2, "conduction": 1.48}, "those_edges_as_the_layer_of_defects_shifts_them_eV": {"valence": -4.2, "conduction": 1.48}, "peaks_that_it_adds_in_that_gap": [{"eV": -1.1, "state": "filled", "states_on_the_near_atoms": 1.8, "mostly_on": ["Hf185", "Hf211", "Hf183", "Hf205"]}], "bader_electrons_gained_by_the_electrode": 0.01, "bader_charges": {"Hf185": 2.05, "Hf211": 2.55, "Hf183": 2.6, "Hf205": 2.58}, "their_changes_from_the_clean_stack": {"Hf185": -0.72, "Hf211": -0.22, "Hf183": -0.17, "Hf205": -0.19}, "spin_on_the_near_atoms_muB": 0.0, "shift_of_the_oxide's_bands_eV_by_distance_from_that_interface": {"4 Å": 0.0, "8 Å": 0.0, "11 Å": 0.0, "14 Å": 0.0, "17 Å": 0.0}}, "LAK": {"oxide_edges_nearest_the_defect_in_the_clean_stack_eV": {"valence": -3.53, "conduction": 1.27}, "those_edges_as_the_layer_of_defects_shifts_them_eV": {"valence": -3.53, "conduction": 1.28}, "peaks_that_it_adds_in_that_gap": [{"eV": -0.9, "state": "filled", "states_on_the_near_atoms": 1.8, "mostly_on": ["Hf185", "Hf211", "Hf183", "Hf205"]}], "bader_electrons_gained_by_the_electrode": 0.02, "bader_charges": {"Hf185": 2.0, "Hf211": 2.56, "Hf183": 2.62, "Hf205": 2.59}, "their_changes_from_the_clean_stack": {"Hf185": -0.77, "Hf211": -0.22, "Hf183": -0.16, "Hf205": -0.18}, "spin_on_the_near_atoms_muB": 0.0, "shift_of_the_oxide's_bands_eV_by_distance_from_that_interface": {"4 Å": 0.0, "8 Å": 0.0, "11 Å": 0.01, "14 Å": 0.0, "17 Å": 0.0}}, "r²SCAN": {"oxide_edges_nearest_the_defect_in_the_clean_stack_eV": {"valence": -3.45, "conduction": 1.13}, "those_edges_as_the_layer_of_defects_shifts_them_eV": {"valence": -3.45, "conduction": 1.14}, "peaks_that_it_adds_in_that_gap": [{"eV": -0.78, "state": "filled", "states_on_the_near_atoms": 1.8, "mostly_on": ["Hf185", "Hf211", "Hf205", "Hf183"]}], "bader_electrons_gained_by_the_electrode": 0.02, "bader_charges": {"Hf185": 2.04, "Hf211": 2.49, "Hf183": 2.55, "Hf205": 2.52}, "their_changes_from_the_clean_stack": {"Hf185": -0.68, "Hf211": -0.23, "Hf183": -0.18, "Hf205": -0.2}, "spin_on_the_near_atoms_muB": 0.0, "shift_of_the_oxide's_bands_eV_by_distance_from_that_interface": {"4 Å": 0.0, "8 Å": 0.0, "11 Å": 0.01, "14 Å": 0.0, "17 Å": 0.0}}}, "run_times": ["search of the defect's forms with the learned potential PET-MAD, 3 runs (242 to 244 atoms): 150 to 276 s each on 16 vCPUs (AMD EPYC, Intel Xeon).", "relaxation with r²SCAN, 18 runs (243 to 244 atoms): 127 to 1,139 s each on 16 vCPUs (AMD EPYC, Intel Xeon).", "single point with r²SCAN, 8 runs (242 to 244 atoms): 264 to 2,107 s each on 32 vCPUs (AMD EPYC, AMD EPYC 9755, Intel Xeon).", "relaxation with r²SCAN, 5 runs (242 atoms): 461 to 3,077 s each on 32 vCPUs (AMD EPYC, AMD EPYC 9755, Intel Xeon).", "relaxations with a learned potential, and not DFT, 3 runs (242 to 244 atoms): 8 to 11 s each on one shared H100.", "single point with HSE06, 4 runs (243 to 244 atoms): 216 to 272 s each on one H200.", "relaxation with HSE06 (243 atoms): 44 s on one H100.", "relaxation with HSE06, 4 runs (242 atoms): 1,291 to 5,559 s each on 60 vCPUs (AMD EPYC, Intel Xeon).", "run in the DFT code that needed a larger machine (242 atoms): 2,368 s on 60 vCPUs (AMD EPYC).", "single point with HSE06 (242 atoms): 228 s on one H100.", "single point with LAK, 4 runs (242 to 244 atoms): 887 to 2,310 s each on 32 vCPUs (AMD EPYC, AMD EPYC 9755).", "survey of an interstitial's places with the learned potential PET-MAD, 2 runs (244 atoms): 65 to 165 s each on 16 vCPUs (AMD EPYC, Intel Xeon).", "single point with PBEsol, 3 runs (243 to 244 atoms): 430 to 911 s each on 32 vCPUs (AMD EPYC)."]}